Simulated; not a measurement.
{"formula": "Mg4VPd15", "space_group": "P4/mmm", "property": "orbital make-up of the electronic states", "method": {"name": "r²SCAN, with Löwdin's projections of the states", "program": "our DFT code", "known_error": "In our tests on 61 crystals, our DFT code and VASP agreed within 0.05 eV on a centre and 1 point on a share nine times in ten, but another choice of orbitals often changes a share by 10 to 60% of itself, and typically moves a centre by 0.1 eV, or by 0.3 for an early metal's d and 0.7 for a metal's p."}, "notes": ["Our DFT code projects the states on free atoms' orbitals, made orthogonal by Löwdin's method, and our own script averages over energy, so counts and shares are approximate.", "A shell's centre is the mean energy of the middle 80% of its filled states, over all its element's atoms, and its marks are the means around their 10% and 90% points. Its count includes its share of the bonds, so a formally empty shell has one too.", "Energies are from the Fermi level, and states are counted down to −12 eV, or −17 for V 3d. A shell may have gaps between its marks, so its centre is a mean and needn't be a level. Weight in a distant band can pull a mark far out, and the centre too.", "Densities of states are of both spins, and are converged to about 5%, except beside narrow peaks and in dips. Those at the Fermi level are averaged over about 0.1 eV, so beside a steep edge they take in its tail.", "The rest of the states lies in shells that aren't named, such as most elements' outer s, or in no orbital, as between the atoms. Most metals' empty p shells aren't projected on, so their neighbours' counts and shares take in part of that weight.", "The remaining notes are on the crystal's structure and ground state.", "r²SCAN can give a metal moments that are too large, or that the real one lacks, and can choose the wrong order."], "structure": {"cell": {"a": 3.912, "c": 19.653}, "sites": [["Mg", "2g", 0, 0, 0.1987], ["Mg", "2g", 0, 0, 0.3988], ["V", "1a", 0, 0, 0], ["Pd", "1c", 0.5, 0.5, 0], ["Pd", "2e", 0, 0.5, 0.5], ["Pd", "2h", 0.5, 0.5, 0.1972], ["Pd", "2h", 0.5, 0.5, 0.3996], ["Pd", "4i", 0, 0.5, 0.0955], ["Pd", "4i", 0, 0.5, 0.2985]], "relaxed_in": "r²SCAN", "starting_structure": "a calculated one from the Alexandria database"}, "values": {"filled_shells": {"V 3d": {"electrons_per_atom": 3.7, "centre_eV": -2.05, "lower_mark_eV": -4.7, "upper_mark_eV": -0.3}, "Pd 4d": {"electrons_per_atom": 9.4, "centre_eV": -2.67, "lower_mark_eV": -4.5, "upper_mark_eV": -0.8}}, "states_at_the_fermi_level_per_eV_per_atom": 0.89, "mean_states_per_eV_per_atom_in_ranges_from_the_fermi_level": {"−1.5 to 0 eV": 1.26, "−0.3 to 0 eV": 1.08, "0 to 0.3 eV": 0.68, "0 to 1.5 eV": 0.39}, "shares_at_the_fermi_level_percent": {"Pd 4d": 78, "V 3d": 8, "the rest": 14}, "states_at_the_fermi_level_per_eV_per_atom_of_its_element": {"V 3d": 1.41, "Pd 4d": 0.92}}, "ground_state": {"method": "r²SCAN", "program": "our DFT code", "energy_above_hull_meV_per_atom": 9, "magnetic_order": "antiferromagnetic"}, "notes_on_the_results": {"notes": ["Within 1.5 eV of the Fermi level the density of states, per eV and atom and averaged over about 0.1 eV, is highest (2.38) at the lower end of that range. Within 1.5 eV of the Fermi level it is lowest (0.22) at +1.35 eV."]}, "run_times": {"this_property": ["Our DFT code, r²SCAN single point with density of states (40 atoms, 7×7×7 k-mesh, 12×12×12 k-mesh for the density of states, spin-polarised): 9.2 min on 16 vCPUs (AMD EPYC)."]}}